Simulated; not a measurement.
{"formula": "Pd2AgAu3", "space_group": "Fddd", "property": "Bader charges", "method": {"name": "r²SCAN, with Bader's analysis of the density", "program": "our DFT code", "known_error": "In our tests on over 100 crystals, our DFT code's and VASP's mean charges of an element differed by 0.01 e in the median, and by about 0.3 e at most, in perchlorates, where our DFT code's match a calculation with all the electrons."}, "notes": ["A Bader charge is not an oxidation state: in a salt it's usually smaller, and in an alloy it also counts how the atoms share the space.", "Our own script averages the atoms' charges, and gives any maximum of the density on a bond between two like atoms of a non-metal or metalloid to those atoms.", "Electrons between the atoms, as in an electride, count as an atom's unless the density has a maximum there.", "The values leave out spin–orbit coupling."], "values": {"mean_charges_e": {"Pd": 0.04, "Ag": 0.28, "Au": -0.12}, "mean_basin_volumes_Å3": {"Pd": 15.5, "Ag": 14.8, "Au": 17.7}}, "structure": {"origin_choice": 2, "cell": {"a": 5.705, "b": 8.117, "c": 17.122}, "sites": [["Pd", "16g", 0.125, 0.125, 0.4596], ["Ag", "8a", 0.125, 0.125, 0.125], ["Au", "8b", 0.125, 0.125, 0.625], ["Au", "16g", 0.125, 0.125, 0.2925]], "relaxed_in": "r²SCAN", "starting_structure": "a calculated one from the Alexandria database"}, "ground_state": {"method": "r²SCAN", "program": "our DFT code", "energy_above_hull_meV_per_atom": 0, "magnetic_order": "none"}, "run_times": {"this_property": ["Our DFT code, r²SCAN single point with Bader charges (12 atoms, 432 k-points): 35 s on 4 vCPUs (AMD EPYC)."]}}